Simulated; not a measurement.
{"formula": "Sc4MgZn3", "space_group": "P4/mmm", "property": "electric field gradients and quadrupole couplings", "method": {"name": "r²SCAN", "program": "dft", "known_error": "In our tests on 74 crystals, 83 quadrupole couplings of various elements lay typically 10% from the measured ones, and within 25% four times in five, though small ones can be far off."}, "notes": ["The gradients are for atoms at rest. Vzz is the tensor's principal value of largest size. A coupling is the size of eQVzz/h, for the isotope's tabulated quadrupole moment Q (Stone, IAEA, INDC(NDS)-0833, 2021). A site's number counts its element's sites in the structure's order."], "caution": "Some of these results are doubtful; see the notes after them.", "values": {"sites": {"Sc1": {"Vzz_1e21_V_per_m2": 0.16, "asymmetry": 0.0, "Vzz_axis": "along c", "isotope": "45Sc", "quadrupole_coupling_size_MHz": 0.836, "highest_NQR_line_MHz": 0.179}, "Sc2": {"Vzz_1e21_V_per_m2": 0.19, "asymmetry": 0.0, "Vzz_axis": "along c", "isotope": "45Sc", "quadrupole_coupling_size_MHz": 0.991, "highest_NQR_line_MHz": 0.212}, "Mg": {"Vzz_1e21_V_per_m2": -0.17, "asymmetry": 0.0, "isotope": "25Mg", "quadrupole_coupling_size_MHz": 0.827, "highest_NQR_line_MHz": 0.248}, "Zn1": {"Vzz_1e21_V_per_m2": -0.58, "asymmetry": 0.0, "isotope": "67Zn", "quadrupole_coupling_size_MHz": 1.72, "highest_NQR_line_MHz": 0.515}, "Zn2": {"Vzz_1e21_V_per_m2": 0.16, "asymmetry": 0.0, "isotope": "67Zn", "quadrupole_coupling_size_MHz": 0.469, "highest_NQR_line_MHz": 0.141}}}, "structure": {"cell": {"a": 3.342, "c": 14.117}, "sites": [["Sc", "2g", 0, 0, 0.1498], ["Sc", "2g", 0, 0, 0.3825], ["Mg", "1c", 0.5, 0.5, 0], ["Zn", "1d", 0.5, 0.5, 0.5], ["Zn", "2h", 0.5, 0.5, 0.2638]], "relaxed_in": "r²SCAN", "starting_structure": "a guess, made by putting other elements into another crystal's structure, and relaxing or resizing it with learned potentials"}, "ground_state": {"method": "r²SCAN", "program": "dft", "energy_above_hull_meV_per_atom": 4, "magnetic_order": "none"}, "notes_on_the_results": {"notes": ["At Mg, Zn1 and Zn2, a coarser mesh of k-points may change the gradient by up to a quarter, or by 0.04 × 10²¹ V/m² where it is small.", "The remaining notes are on the crystal's structure and ground state.", "Learned potentials relaxed some other structures of this formula and put them higher, and DFT didn't calculate them, so one may still be lower."]}, "run_times": {"this_property": ["r²SCAN single point with electric field gradients (8 atoms, 2,312 k-points): 16 s on 16 vCPUs (Intel Xeon).", "r²SCAN single point with electric field gradients (8 atoms, 1,176 k-points): 26 s on 4 vCPUs (AMD EPYC).", "Together these used 6.0 vCPU-minutes."]}}